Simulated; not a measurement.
{"material": "CuAl", "family": "compounds of solder joints and wire bonds", "design": {"compound": "CuAl", "pad": "Cu", "solder": "Al"}, "formula": "CuAl", "started_from": "a measured structure of the plain compound (El-Boragy et al., Journal of the Less-Common Metals 29, 133, 1972; Crystallography Open Database 9017528)", "space_group_of_that_start": "C2/m", "method": "r²SCAN, at 0 K, with the cell and atoms relaxed and without spin–orbit coupling", "check_against_measurements": {"summary": "For plain compounds the change of volume passed its check against diffraction, where differences between two missed by 1.6 percentage points (root mean square, 106 crystals), or 2.1 for those of Fe and Co (19). Differences in the heat missed calorimetry's by 11 kJ for each mole of atoms on 44 crystals, and by 9 on 8 of Fe and Co. Young's modulus was compared with measurements on 15, one of them calculated in another structure, while Fe₃Al, tried later, gave no value. The energy above rivals is unchecked.", "properties": {"change of volume": {"bar": "met", "least_change_taken_as_resolved": "2.2 percentage points"}, "heat of reaction": {"bar": "missed, with an error in a change of 11 kJ for each mole of atoms, against a bar of 8 and 27 for predicting no change", "least_change_taken_as_resolved": "11.1 kJ/mol of atoms"}, "Young's modulus": {"bar": "missed, with an error in a ratio of a factor of 1.33, against a bar of 1.22 and 1.58 for predicting no change", "least_change_taken_as_resolved": "34%"}}}, "warnings": "The compound is in the lowest of the ordered structures that were tried, which isn't always the one that is known, and it may form only when hot or under pressure. Most measured compounds of Cu, Ni, Fe and Co give out more heat than is calculated, so a positive heat needn't mean that one doesn't form. The rivals are the elements and a list of binary compounds, calculated in the same way, with no solid solutions or ternary compounds. Phonons aren't tested.", "volume_change_on_forming_from_the_solid_elements_percent": 0.08, "heat_of_formation_kJ_per_mole_of_atoms": -23.0, "energy_above_its_rivals_kJ_per_mole_of_atoms": -3.16, "rivals_lowest_mixture_by_shares_of_the_atoms": {"Cu2Al3": 0.658, "Cu9Al4": 0.342}, "largest_move_of_an_atom_on_relaxing_angstrom": 0.1, "largest_strain_of_the_cells_shape_percent": 0.2, "passes_the_test_of_stability": true, "test_of_stability": "On relaxing, no atom moves by over 0.6 Å and the cell's shape strains by at most 12%. The crystal also lies at most 5 kJ for each mole of atoms above its rivals, or, if the compound without additives already lies above its own rivals, at most 5 kJ more than that.", "volume_cubic_angstrom_per_atom": 13.688, "density_g_per_cm3": 5.491, "structure_before_relaxing": {"cell_angstrom": [[6.0325, -2.0525, 0.0], [6.0325, 2.0525, 0.0], [-3.9602, 0.0, 5.6663]], "symbols": ["Cu", "Cu", "Cu", "Cu", "Cu", "Al", "Al", "Al", "Al", "Al"], "fractional_positions": [[0.0, 0.0, 0.0], [0.109, 0.109, 0.446], [0.891, 0.891, 0.554], [0.256, 0.256, 0.272], [0.744, 0.744, 0.728], [0.5, 0.5, 0.5], [0.155, 0.155, 0.853], [0.845, 0.845, 0.147], [0.382, 0.382, 0.777], [0.618, 0.618, 0.223]]}, "structure_after_relaxing": {"cell_angstrom": [[5.9914, -2.032, -0.0018], [5.9914, 2.032, -0.0018], [-3.935, -0.0, 5.6225]], "symbols": ["Cu", "Cu", "Cu", "Cu", "Cu", "Al", "Al", "Al", "Al", "Al"], "fractional_positions": [[0.0, 0.0, 0.0], [0.10877, 0.10877, 0.44551], [0.89123, 0.89123, 0.55449], [0.2578, 0.2578, 0.27516], [0.7422, 0.7422, 0.72484], [0.5, 0.5, 0.5], [0.15582, 0.15582, 0.84999], [0.84418, 0.84418, 0.15001], [0.37744, 0.37744, 0.75885], [0.62256, 0.62256, 0.24115]]}, "hill_moduli_GPa": {"young": 196.0, "bulk": 126.7, "shear": 78.9}, "elastic_constants_in_the_relaxed_structures_axes_GPa": [[217.4, 66.9, 78.5, -0.0, 16.7, -0.0], [66.9, 251.5, 77.2, -0.0, 0.3, 0.0], [78.5, 77.2, 233.5, 0.0, 8.2, 0.0], [-0.0, -0.0, 0.0, 88.7, 0.0, 7.7], [16.7, 0.3, 8.2, 0.0, 70.1, 0.0], [-0.0, 0.0, 0.0, 7.7, 0.0, 79.3]], "elasticity": "Voigt order xx, yy, zz, yz, xz, xy, with engineering shears, from stresses under strains of about 1% with the atoms relaxed. The moduli are Hill's means for random grains.", "run_times": ["r²SCAN relaxation of the cell, 2 runs (10 atoms): 35 to 68 s each on 16 vCPUs (AMD EPYC).", "r²SCAN relaxation in a strained cell, 10 runs (10 atoms): 44 to 158 s each on 16 vCPUs (AMD EPYC, Intel Xeon).", "r²SCAN bands in the DFT code (10 atoms): 10 s on 16 vCPUs (AMD EPYC)."]}